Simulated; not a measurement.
{"formula": "SrMn(SO4)2", "space_group": "R-3", "property": "effective masses", "method": {"name": "r²SCAN+U without spin–orbit coupling or phonons, as the bare bands' conductivity masses, averaged over each edge's carriers at 300 K", "program": "The DFT code and BoltzTraP2 26.3.1"}, "notes": ["A carrier's mass is the harmonic mean over directions.", "The distance to the next band is the least at one k-point, among the states within 0.1 eV of the edge.", "A density-of-states mass is that of one band with both spins which would hold as many carriers.", "The moments are held in their order, which a real crystal may have lost at 300 K. Another order, even of nearly the same energy, can halve or double a heavy mass.", "These masses can depend strongly on the U, and with the same U two codes differed by a quarter in one of our tests. Real carriers in such a crystal may hop as small polarons, which are left out.", "Coordinates of k are in the reciprocal axes of the conventional cell.", "The remaining notes are on the crystal's structure and ground state.", "In our tests on oxides of divalent Mn or Ni, the gap in r²SCAN with a U was mostly too narrow, by up to 1.8 eV.", "r²SCAN+U can choose the wrong magnetic order, or give one to a crystal that really has none."], "caution": "Some of these results are doubtful; see the notes after them.", "structure": {"cell": {"a": 4.851, "c": 21.482}, "sites": [["Sr", "3a", 0, 0, 0], ["Mn", "3b", 0, 0, 0.5], ["S", "6c", 0, 0, 0.2498], ["O", "6c", 0, 0, 0.3188], ["O", "18f", 0.0045, 0.2923, 0.7716]], "relaxed_in": "r²SCAN+U (U = 1.7 eV on Mn)", "starting_structure": "a calculated one from the Alexandria database"}, "values": {"electron_mass_mₑ": 0.87, "electron_masses_by_direction_mₑ": {"in the ab plane": 0.85, "along c": 0.91}, "electron_density_of_states_mass_mₑ": 0.45, "effective_density_of_conduction_states_at_300_K_per_cm3": 7.7e+18, "conduction_bottom_at": "Γ", "distance_to_the_next_conduction_band_of_its_spin_eV": 2.15, "distance_to_the_conduction_bottom_of_the_other_spin_eV": 0.16, "hole_mass_mₑ": 4.3, "hole_masses_by_direction_mₑ": {"in the ab plane": 3.0, "along c": 26}, "hole_density_of_states_mass_mₑ": 6.1, "effective_density_of_valence_states_at_300_K_per_cm3": 3.8e+20, "valence_top_at": "zone-boundary point k = (0.5, 0, 0.5)", "distance_to_the_next_valence_band_of_its_spin_eV": 0.12, "distance_to_the_valence_top_of_the_other_spin_eV": 1.33}, "ground_state": {"method": "r²SCAN+U", "program": "dft", "energy_above_hull_meV_per_atom": 23, "magnetic_order": "ferromagnetic", "kind_of_order_is_decided_in_this_method": false}, "notes_on_the_results": {"notes": ["The remaining notes are on the crystal's structure and ground state.", "The magnetic order is undecided, since the lowest states are too close to rank with confidence.", "The gap depends on the order: in r²SCAN+U and on the same k-points, another state, with opposed spins and no net moment, has a gap that is 0.19 eV wider."], "on_the_method": {"known_error": "We have no test on magnets or on bands as narrow as its holes', whose masses depend strongly on the functional and the U, and whose real carriers often hop as small polarons."}}, "run_times": {"this_property": ["r²SCAN+U single point with band energies, 5 runs (12 atoms, 256 k-points, spin-polarised): from 11 s (bands at 68 k-points) to 30 s (bands at 320 k-points) on 16 vCPUs (AMD EPYC), summing to 94 s.", "BoltzTraP2, band interpolation and Boltzmann transport (12 atoms, 7 bands, 561 irreducible k-points): 9 s on 4 vCPUs (AMD EPYC).", "Together these used 26 vCPU-minutes."]}}